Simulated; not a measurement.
{"formula": "WCr3", "space_group": "Cmcm", "property": "magnetic ground state among collinear orders", "method": {"name": "r²SCAN", "program": "dft", "known_error": "On metals of V to Ni other than oxides and halides in our tests, it told rightly whether a magnet has a net moment or is an antiferromagnet in 82 of 96, made strong magnets' net moments 14% too large on average, and gave moments to 13 of 22 that have no magnetic order. Its competing phases and elements may have used any of our builds. Put on one zero, their energies agreed within 0.13 meV per atom in nine of ten, but about one magnetic run in fifty ended in another state."}, "notes": ["The moments are spins alone, and a site's is that within a sphere whose radius is about 0.4 of its atom's shortest bond.", "A label such as Cr1 counts that element's sites, in the structure's order.", "The values with spin–orbit coupling rest on a further run, with no atom moved and the spins started along c. All the others leave it out.", "Moments that are too large can reverse the polarisation's sign, as they do in iron.", "r²SCAN puts the magnetic metals Cr, Fe and Co too low in energy beside many of their compounds, so one that has been made can seem unstable, most of all where that element is among its competing phases.", "In our tests r²SCAN made most magnetic metals' net moments too large, a few by over half. A weak moment can be several times too large, and even a large one may not be real.", "The magnetic orders were compared without spin–orbit coupling, which is strong on W, and can change which is lowest."], "caution": "Some of these results are doubtful; see the notes after them.", "values": {"magnetic_order": "ferrimagnetic", "kind_of_order_is_decided_in_this_method": true, "net_moment_μB_per_formula_unit": 0.06, "magnetisation_T": 0.014, "site_moments_μB": {"W": -0.7, "Cr1": -2.46, "Cr2": 1.73}, "spin_polarisation_at_fermi_level_percent": -5, "with_spin_orbit": {"sizes_of_spin_moments_μB": {"W": 0.69, "Cr": {"from": 1.74, "to": 2.45}}, "net_spin_moment_μB_per_formula_unit": 0.09}, "without_it_on_the_same_k_points": {"sizes_of_spin_moments_μB": {"W": 0.71, "Cr": {"from": 1.74, "to": 2.46}}, "net_spin_moment_μB_per_formula_unit": 0.06}, "list_of_orders": [{"order": "the ground state's order (spins opposed in all of the Cr1–Cr2 pairs at 2.56 Å, all at 2.59 Å and all at 2.62 Å)", "energy_meV_per_magnetic_atom": -225}, {"order": "spins opposed in all of the Cr1–Cr2 pairs at 2.56 Å, all at 2.59 Å and none at 2.62 Å (1.1 to 1.8 μB on Cr)", "energy_meV_per_magnetic_atom": -30}, {"order": "spins opposed in none of the Cr1–Cr2 pairs at 2.56 Å, all at 2.59 Å and all at 2.62 Å (0.8 to 1.4 μB on Cr)", "energy_meV_per_magnetic_atom": -11.4}, {"order": "no moments", "energy_meV_per_magnetic_atom": 0}]}, "structure": {"cell": {"a": 5.974, "b": 8.466, "c": 4.226}, "sites": [["W", "4c", 0, 0.1286, 0.25], ["Cr", "4c", 0, 0.6213, 0.25], ["Cr", "8g", 0.25, 0.3755, 0.25]], "relaxed_in": "r²SCAN", "starting_structure": "a calculated one from the Alexandria database"}, "ground_state": {"method": "r²SCAN", "program": "dft", "energy_above_hull_meV_per_atom": 135}, "notes_on_the_results": {"notes": ["By their coarse meshes of k-points, the list's energies can be several meV off.", "The polarisation is averaged over about 0.1 eV, and is negative since it favours the minority spin.", "Spins are opposed in all of the Cr1–Cr2 pairs at 2.56 Å and in all at 2.59 Å.", "This is the lowest state found from 38 collinear starts. The list's distances and energies, per Cr, are from rougher runs with fewer k-points, on one structure close to the final one. With the two compared states relaxed and with the full k-points, this state lies 168 meV per Cr below the state without moments."]}}